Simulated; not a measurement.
{"property": "binding energies and charge levels of a defect pair", "host": "hexagonal La₂O₃", "formula": "La2O3", "space_group": "P-3m1", "defect": "Ge on a site of La next to N on a site of O", "symbol": "Ge_La–N_O", "method": "The defects' values and the gaps are calculated by DFT, and not measured. The main ones are the hybrid HSE06's, with PBE0's and r²SCAN's beside them where those were obtained. The program is the DFT code, a plane-wave PAW code, at 420 eV, with one mean-value k-point in each supercell. In every functional the cell is held at r²SCAN's lattice, and the host's sites and the distances between them are r²SCAN's. At each charge r²SCAN relaxed many starts in the small cell (sites, bonds made or broken, spins and random moves), and the best of those in the main cell. HSE06 then relaxed the best few at the charges that might be stable, with further starts where a carrier might settle on one atom. PBE0, whose gap is wider, relaxed HSE06's lowest states again. Charged cells have Kumagai and Oba's correction (Phys. Rev. B 89, 195205), by our own code, with the static permittivity. Band edges are the perfect crystal's in the same functional, a hybrid's from a coarse mesh plus r²SCAN's change to a fine one, and they aren't shifted to the measured gap. As a check of the size, r²SCAN's lowest structures were relaxed again in the large cell. There is no spin–orbit coupling, dispersion term or vibrational energy. Each run's spin is collinear and fixed. Open shells with no net spin were tried only on dangling bonds in a covalent crystal, or where some moments had turned over by themselves. Holes on separate anions were mostly tried only with parallel spins, so their net spin is undecided.", "known_error": "Against 60 measured levels of pairs, most of them in Si and none a deep one in an oxide, this method's HSE06 missed by 0.09 eV on average and by at most 0.42, so close levels or spins may be in the wrong order, and 14 of the 60 came out metastable or at or beyond a band's edge. Against 18 measured binding energies HSE06 missed by 0.21 eV on average and by at most 0.74, nearly always binding too strongly. Other functionals' values weren't checked against measurements. Levels in wide-gap oxides and nitrides are probably less sure, since they move with the share of exact exchange. The large cell moved about 95% of r²SCAN's levels and bindings by 0.09 eV or less, though it tends to move a layered host's further. Searching 61 defects again, with three times the random moves, found a lower state in HSE06 for 5 of them, by 0.2 to 0.5 eV, and at 7 of 183 stable charges.", "definitions": "The two parts are nearest neighbours of their kinds of site, and an interstitial lies beside its partner or on an atom beside it. A binding energy is the separate parts' energy less the pair's, so it's positive where they attract. At a fixed charge the parts share it in the cheapest way that their counted states allow, which may leave a hole (h⁺) or an electron (e⁻) to the crystal. At a given Fermi level each has its own stable charge, and electrons come and go at that level. A neutral defect is the lowest of its neutral state and its charged ones with their carriers given to the crystal, at the band's edge or self-trapped. Each charge has the lowest sites, shape and spin that were found for it, so a level may join states on unlike sites. Levels are thermodynamic. Stable charges, structures and unlabelled values are HSE06's. A level at or just beyond an edge is of a localised state, and may lie inside the real gap, above all where HSE06's is too narrow. Another functional's values are for the same charges, from its own valence band, and may lie outside its own gap. They're left out where no such state was obtained in it, or its lowest isn't counted. A state isn't counted if a carrier has over 30% of its weight spread on the far half of the atoms, so shallow, hydrogen-like levels are missing, and such a donor or acceptor shows as charged across the gap. Nor is one in which the host breaks down at an extreme charge, by joining its anions with more holes than the parts bring or by further atoms leaving their sites, though most that have a milder charge's shape do count, as do most pairs with v_O at +2. Such states weren't searched in full. A state's energy is its cell's less the perfect cell's, with its electrons exchanged at the valence band's top and no reservoir for its atoms. Its nearest atoms are in Å from its middle. An atom's moment is the spin in its share of the cell, which can be a neighbour's dangling bond's. A small v is a vacancy.", "notes_with_values_in_HSE06_unless_they_name_another_method": ["Some of these results are doubtful; see the notes after them."], "band_gap_eV": {"HSE06": 5.31, "PBE0": 6.05, "r2SCAN": 4.23}, "binding_energies": {"at_fixed_charge": [{"reaction": "Ge_La(+1) + N_O(+7) → Ge_La–N_O(+8)", "binding_eV": {"HSE06": 0.44, "PBE0": 0.45, "r2SCAN": 0.72, "r2SCAN_in_the_large_cell": 1.23}}, {"reaction": "Ge_La(+1) + N_O(+5) → Ge_La–N_O(+6)", "binding_eV": {"HSE06": 0.85, "PBE0": 0.85, "r2SCAN": 0.6, "r2SCAN_in_the_large_cell": 0.32}}, {"reaction": "Ge_La(+1) + N_O(+4) → Ge_La–N_O(+5)", "binding_eV": {"HSE06": 0.6, "PBE0": 0.6, "r2SCAN": 0.52, "r2SCAN_in_the_large_cell": 0.48}}, {"reaction": "Ge_La(+1) + N_O(+2) → Ge_La–N_O(+3)", "binding_eV": {"HSE06": 0.82, "PBE0": 0.83, "r2SCAN": 0.88, "r2SCAN_in_the_large_cell": 0.86}}, {"reaction": "Ge_La(+1) + N_O(+1) → Ge_La–N_O(+2)", "binding_eV": {"HSE06": 1.1, "PBE0": 1.12, "r2SCAN": 1.18, "r2SCAN_in_the_large_cell": 1.15}}, {"reaction": "Ge_La(+1) + N_O(-1) → Ge_La–N_O(0)", "binding_eV": {"HSE06": 1.03, "PBE0": 1.05, "r2SCAN": 1.04, "r2SCAN_in_the_large_cell": 1.06}}, {"reaction": "Ge_La(-1) + N_O(-1) → Ge_La–N_O(-2)", "binding_eV": {"HSE06": 0.52, "PBE0": 0.52, "r2SCAN": 0.46, "r2SCAN_in_the_large_cell": 0.44}}, {"reaction": "Ge_La(-3) + N_O(-1) → Ge_La–N_O(-4)", "binding_eV": {"HSE06": 0.34, "PBE0": 0.34, "r2SCAN": 0.3, "r2SCAN_in_the_large_cell": 0.35}}], "by_fermi_level_in_HSE06": [{"fermi_level": "the host's own trapped hole's", "reaction": "Ge_La(+1) + N_O(+7) → Ge_La–N_O(+8)", "binding_eV": {"HSE06": 0.44}}, {"fermi_level": "mid-gap", "reaction": "Ge_La(+1) + N_O(-1) → Ge_La–N_O(0)", "binding_eV": {"HSE06": 1.03}}, {"fermi_level": "the conduction band's bottom", "reaction": "Ge_La(-3) + N_O(-1) → Ge_La–N_O(-4)", "binding_eV": {"HSE06": 0.34}}], "between_neutral_defects_in_HSE06": {"binding_eV": {"HSE06": 2.75}, "with_their_carriers_in_the_crystal": []}}, "stable_charges_in_HSE06": [8, 6, 5, 3, 2, 0, -2, -4], "charge_transition_levels": [{"transition": "(+8/+6)", "above_valence_band_eV": {"HSE06": 0.39, "PBE0": 0.76, "r2SCAN": -0.32, "r2SCAN_in_the_large_cell": -0.12}, "below_conduction_band_in_HSE06_eV": 4.91}, {"transition": "(+6/+5)", "above_valence_band_eV": {"HSE06": 1.32, "PBE0": 1.69, "r2SCAN": 0.38, "r2SCAN_in_the_large_cell": 0.25}, "below_conduction_band_in_HSE06_eV": 3.99}, {"transition": "(+5/+3)", "above_valence_band_eV": {"HSE06": 1.56, "PBE0": 1.92, "r2SCAN": 0.69, "r2SCAN_in_the_large_cell": 0.65}, "below_conduction_band_in_HSE06_eV": 3.75}, {"transition": "(+3/+2)", "above_valence_band_eV": {"HSE06": 1.8, "PBE0": 2.18, "r2SCAN": 1.04, "r2SCAN_in_the_large_cell": 1.01}, "below_conduction_band_in_HSE06_eV": 3.51}, {"transition": "(+2/0)", "above_valence_band_eV": {"HSE06": 2.07, "PBE0": 2.45, "r2SCAN": 1.29, "r2SCAN_in_the_large_cell": 1.28}, "below_conduction_band_in_HSE06_eV": 3.23}, {"transition": "(0/-2)", "above_valence_band_eV": {"HSE06": 3.65, "PBE0": 4.04, "r2SCAN": 2.92, "r2SCAN_in_the_large_cell": 2.95}, "below_conduction_band_in_HSE06_eV": 1.66}, {"transition": "(-2/-4)", "above_valence_band_eV": {"HSE06": 4.58, "PBE0": 4.99, "r2SCAN": 3.88, "r2SCAN_in_the_large_cell": 3.88}, "below_conduction_band_in_HSE06_eV": 0.73}], "levels_of_metastable_charges_between": [{"transition": "(+8/+7)", "above_valence_band_eV": {"HSE06": 1.1}, "below_conduction_band_in_HSE06_eV": 4.21}, {"transition": "(+5/+4)", "above_valence_band_eV": {"HSE06": 1.55, "PBE0": 1.92, "r2SCAN": 0.76, "r2SCAN_in_the_large_cell": 0.78}, "below_conduction_band_in_HSE06_eV": 3.75}, {"transition": "(+4/+3)", "above_valence_band_eV": {"HSE06": 1.56, "PBE0": 1.92, "r2SCAN": 0.63, "r2SCAN_in_the_large_cell": 0.53}, "below_conduction_band_in_HSE06_eV": 3.74}, {"transition": "(+2/+1)", "above_valence_band_eV": {"HSE06": 2.59, "r2SCAN": 1.64}, "below_conduction_band_in_HSE06_eV": 2.71}, {"transition": "(+1/0)", "above_valence_band_eV": {"HSE06": 1.55, "r2SCAN": 0.93}, "below_conduction_band_in_HSE06_eV": 3.75}, {"transition": "(0/-1)", "above_valence_band_eV": {"HSE06": 4.22, "r2SCAN": 3.42}, "below_conduction_band_in_HSE06_eV": 1.08}, {"transition": "(-1/-2)", "above_valence_band_eV": {"HSE06": 3.07, "r2SCAN": 2.43}, "below_conduction_band_in_HSE06_eV": 2.23}, {"transition": "(-2/-3)", "above_valence_band_eV": {"HSE06": 4.76, "r2SCAN": 4.08}, "below_conduction_band_in_HSE06_eV": 0.54}, {"transition": "(-3/-4)", "above_valence_band_eV": {"HSE06": 4.4, "r2SCAN": 3.69}, "below_conduction_band_in_HSE06_eV": 0.91}], "parts_alone": {"Ge_La": {"stable_charges_in_HSE06": [1, -1, -3], "charge_transition_levels": [{"transition": "(+1/-1)", "above_valence_band_eV": {"HSE06": 3.39, "PBE0": 3.78, "r2SCAN": 2.64, "r2SCAN_in_the_large_cell": 2.64}, "below_conduction_band_in_HSE06_eV": 1.92}, {"transition": "(-1/-3)", "above_valence_band_eV": {"HSE06": 4.49, "PBE0": 4.89, "r2SCAN": 3.8, "r2SCAN_in_the_large_cell": 3.84}, "below_conduction_band_in_HSE06_eV": 0.81}], "levels_of_metastable_charges_between": [{"transition": "(+1/0)", "above_valence_band_eV": {"HSE06": 4.03, "r2SCAN": 3.18}, "below_conduction_band_in_HSE06_eV": 1.27}, {"transition": "(0/-1)", "above_valence_band_eV": {"HSE06": 2.75, "r2SCAN": 2.09}, "below_conduction_band_in_HSE06_eV": 2.56}, {"transition": "(-1/-2)", "above_valence_band_eV": {"HSE06": 4.8, "PBE0": 5.19, "r2SCAN": 4.14, "r2SCAN_in_the_large_cell": 4.2}, "below_conduction_band_in_HSE06_eV": 0.51}, {"transition": "(-2/-3)", "above_valence_band_eV": {"HSE06": 4.19, "PBE0": 4.59, "r2SCAN": 3.47, "r2SCAN_in_the_large_cell": 3.47}, "below_conduction_band_in_HSE06_eV": 1.11}]}, "N_O": {"stable_charges_in_HSE06": [7, 5, 4, 2, 0, -1], "charge_transition_levels": [{"transition": "(+7/+5)", "above_valence_band_eV": {"HSE06": 0.6, "PBE0": 0.96, "r2SCAN": -0.38, "r2SCAN_in_the_large_cell": -0.58}, "below_conduction_band_in_HSE06_eV": 4.71}, {"transition": "(+5/+4)", "above_valence_band_eV": {"HSE06": 1.08, "PBE0": 1.44, "r2SCAN": 0.3, "r2SCAN_in_the_large_cell": 0.41}, "below_conduction_band_in_HSE06_eV": 4.23}, {"transition": "(+4/+2)", "above_valence_band_eV": {"HSE06": 1.66, "PBE0": 2.04, "r2SCAN": 0.88, "r2SCAN_in_the_large_cell": 0.85}, "below_conduction_band_in_HSE06_eV": 3.64}, {"transition": "(+2/0)", "above_valence_band_eV": {"HSE06": 1.93, "PBE0": 2.3, "r2SCAN": 1.1, "r2SCAN_in_the_large_cell": 1.09}, "below_conduction_band_in_HSE06_eV": 3.38}, {"transition": "(0/-1)", "above_valence_band_eV": {"HSE06": 2.31, "PBE0": 2.71, "r2SCAN": 1.57, "r2SCAN_in_the_large_cell": 1.58}, "below_conduction_band_in_HSE06_eV": 3.0}], "levels_of_metastable_charges_between": [{"transition": "(+7/+6)", "above_valence_band_eV": {"HSE06": 0.89, "PBE0": 1.26}, "below_conduction_band_in_HSE06_eV": 4.42}, {"transition": "(+6/+5)", "above_valence_band_eV": {"HSE06": 0.31, "PBE0": 0.66}, "below_conduction_band_in_HSE06_eV": 5.0}, {"transition": "(+4/+3)", "above_valence_band_eV": {"HSE06": 1.72, "PBE0": 2.1, "r2SCAN": 0.91, "r2SCAN_in_the_large_cell": 0.77}, "below_conduction_band_in_HSE06_eV": 3.58}, {"transition": "(+3/+2)", "above_valence_band_eV": {"HSE06": 1.6, "PBE0": 1.98, "r2SCAN": 0.84, "r2SCAN_in_the_large_cell": 0.92}, "below_conduction_band_in_HSE06_eV": 3.7}, {"transition": "(+2/+1)", "above_valence_band_eV": {"HSE06": 2.08, "PBE0": 2.47, "r2SCAN": 1.34, "r2SCAN_in_the_large_cell": 1.29}, "below_conduction_band_in_HSE06_eV": 3.22}, {"transition": "(+1/0)", "above_valence_band_eV": {"HSE06": 1.77, "PBE0": 2.13, "r2SCAN": 0.86, "r2SCAN_in_the_large_cell": 0.89}, "below_conduction_band_in_HSE06_eV": 3.54}]}}, "states": [{"method": "HSE06", "charge": 8, "stable_for_fermi_levels_eV": [0.0, 0.39], "net_spin_μB": 0, "structure": "One Ge lies between the sites, with 4 O at 1.76 to 1.86 Å and 3 La at 2.97 to 3.01 Å. One N lies between the sites, with 3 O at 1.23 to 1.25 Å and 2 La at 3.03 Å. A 4-fold site of O is empty, 3.05 Å from the Ge and 3.06 Å from the N. A 7-fold site of La is empty, 1.41 Å from the Ge and 1.57 Å from the N. The two empty sites are 2.37 Å apart. Those two atoms are 2.92 Å apart. Of the host's other atoms, these have drawn apart: O–La from 2.37 to 3.29 Å, La–O from 2.37 to 3.29 Å and La–O from 2.73 to 3.59 Å.", "energy_eV": {"HSE06": 2137.191}, "of_which_Kumagai_Oba_correction_eV": 2.75, "nearest_atoms": ["Ge 0.00 0.36 1.58", "N 0.00 1.10 -1.25", "O -1.08 1.53 -0.85", "O 1.08 1.52 -0.84", "O 0.00 0.23 -2.14", "O 1.49 -0.51 1.25", "O -1.49 -0.51 1.25", "O 0.00 2.14 1.60", "O 0.00 0.27 3.44", "La -2.02 -3.09 0.20", "La 2.02 -3.09 0.20", "O 1.78 -2.94 -2.15", "O -1.78 -2.94 -2.15", "La 0.00 -2.02 -3.33", "O 0.00 -3.87 1.54", "La 2.09 1.62 3.28", "La -2.09 1.62 3.28", "La 0.00 -2.12 3.27", "La -2.15 1.61 -3.33", "La 2.15 1.61 -3.33", "O 0.00 2.53 -4.32", "O 2.04 3.74 -2.25", "O -2.04 3.74 -2.25", "La 2.02 3.90 0.15", "La -2.03 3.91 0.15"]}, {"method": "HSE06", "charge": 7, "stable_for_fermi_levels_eV": null, "net_spin_μB": 1, "structure": "One O lies between the sites, with 1 N at 1.35 Å, 1 Ge at 1.86 Å, 4 O at 2.18 to 2.76 Å and 1 La at 3.08 Å. One Ge lies 0.97 Å from a 7-fold site of La, with 4 O at 1.74 to 1.86 Å and 3 La at 3.11 to 3.24 Å. One N lies between the sites, with 3 O at 1.28 to 1.35 Å and 2 La at 2.90 to 2.97 Å. A 4-fold site of O is empty, 2.65 Å from the O, 2.82 Å from the Ge and 3.08 Å from the N. A 4-fold site of O is empty, 1.45 Å from the O, 2.63 Å from the Ge and 2.38 Å from the N. The two empty sites are 3.94 Å apart. Of the host's other atoms, these have drawn apart: La–O from 2.73 to 3.72 Å. Its largest moments, in μB, are 0.46 on N, 0.21 on O, 0.16 on O and 0.10 on O.", "energy_eV": {"HSE06": 2138.289}, "of_which_Kumagai_Oba_correction_eV": 1.866}, {"method": "HSE06", "charge": 6, "stable_for_fermi_levels_eV": [0.39, 1.32], "net_spin_μB": 0, "structure": "One Ge lies 0.86 Å from a 7-fold site of La, with 3 O at 1.73 to 1.76 Å and 1 N at 1.94 Å. One N lies between the sites, with 3 O at 1.36 to 1.39 Å, 1 Ge at 1.94 Å and 3 La at 3.05 to 3.23 Å. A 4-fold site of O is empty, 2.55 Å from the Ge and 3.08 Å from the N. Those two atoms are 1.94 Å apart. Of the host's other atoms, these have drawn apart: La–O from 2.73 to 3.69 Å.", "energy_eV": {"HSE06": 2137.979}, "of_which_Kumagai_Oba_correction_eV": 1.34, "nearest_atoms": ["Ge 0.79 0.46 -0.63", "N -0.83 -0.48 -1.14", "O -1.57 -0.91 -0.08", "O -1.59 0.42 -1.89", "O -0.44 -1.57 -1.90", "O 0.19 1.87 0.18", "O 1.71 -0.76 0.19", "O 1.71 0.99 -2.03", "La -2.02 -1.16 2.56", "La 0.10 2.41 2.61", "La 2.18 -1.15 2.62", "O 0.04 -2.00 3.69", "O -1.75 1.02 3.73", "O 1.86 1.05 3.71", "La -1.98 -1.12 -3.90", "La -2.02 -3.45 -0.71", "La -4.00 -0.02 -0.71", "La 2.06 3.56 -0.65", "La 4.11 0.00 -0.65", "O 0.00 0.07 -4.49", "O -3.85 -2.21 -2.10", "O 3.93 2.27 -0.05", "La 1.99 -1.03 -3.78", "La 0.04 -0.08 5.46", "La 0.08 2.31 -3.78"], "next_state_found": {"method": "HSE06", "higher_by_eV": {"HSE06": 0.68}, "net_spin_μB": 0, "structure": "One Ge lies between the sites, with 3 O at 1.71 to 1.73 Å and 1 N at 2.01 Å. One N lies between the sites, with 2 O at 1.22 to 1.24 Å, 1 Ge at 2.01 Å and 2 La at 3.20 to 3.22 Å. A 7-fold site of La is empty, 1.03 Å from the Ge and 1.06 Å from the N. A 4-fold site of O is empty, 2.60 Å from the Ge and 2.93 Å from the N. The two empty sites are 2.45 Å apart. Those two atoms are 2.01 Å apart."}}, {"method": "HSE06", "charge": 5, "stable_for_fermi_levels_eV": [1.32, 1.55], "net_spin_μB": 1, "structure": "One Ge lies 0.87 Å from a 7-fold site of La, with 3 O at 1.72 to 1.75 Å and 1 N at 1.92 Å. One N lies between the sites, with 2 O at 1.31 to 1.33 Å, 1 Ge at 1.92 Å and 2 La at 2.98 to 3.14 Å. A 4-fold site of O is empty, 2.58 Å from the Ge and 3.11 Å from the N. Those two atoms are 1.92 Å apart. Its largest moments, in μB, are 0.53 on N, 0.21 on O and 0.18 on O.", "energy_eV": {"HSE06": 2139.299}, "of_which_Kumagai_Oba_correction_eV": 0.833, "nearest_atoms": ["Ge 0.72 0.54 -0.64", "N -0.65 -0.70 -1.15", "O -1.60 -0.91 -0.27", "O -0.26 -1.75 -1.86", "O 0.03 1.90 0.17", "O 1.67 -0.62 0.23", "O 1.66 1.11 -2.00", "La -2.12 -1.04 2.58", "La -0.04 2.53 2.62", "La 2.07 -1.04 2.64", "O -1.81 1.14 3.72", "O -0.07 -1.89 3.73", "O 1.74 1.17 3.77", "O -2.29 1.48 -2.33", "La -2.11 -0.84 -3.74", "La -2.15 -3.42 -0.69", "La 4.02 0.13 -0.61", "La 1.95 3.67 -0.63", "O -0.08 0.19 -4.37", "La -4.04 0.21 -0.76", "La 1.91 -0.92 -3.76", "O -3.92 -2.05 -2.11", "O 3.83 2.41 0.00", "La -0.06 0.10 5.47", "La 1.97 -3.26 -0.62", "La -0.16 2.45 -3.71"], "next_state_found": {"method": "HSE06", "higher_by_eV": {"HSE06": 0.32}, "net_spin_μB": 1, "structure": "One Ge lies 0.83 Å from a 7-fold site of La, with 3 O at 1.73 to 1.75 Å and 1 N at 1.90 Å. One N lies between the sites, with 2 O at 1.31 Å, 1 Ge at 1.90 Å and 1 La at 3.03 Å. A 4-fold site of O is empty, 2.71 Å from the Ge and 1.74 Å from the N. Those two atoms are 1.90 Å apart. Of the host's other atoms, these have drawn apart: La–O from 2.73 to 3.66 Å and La–O from 2.73 to 3.69 Å. Its largest moments, in μB, are 0.52 on N, 0.21 on O and 0.21 on O."}}, {"method": "HSE06", "charge": 4, "stable_for_fermi_levels_eV": null, "net_spin_μB": 0, "structure": "One Ge lies 0.70 Å from a 7-fold site of La, with 3 O at 1.75 to 1.78 Å and 1 N at 1.90 Å. One N lies between the sites, with 2 O at 1.43 to 1.44 Å, 1 Ge at 1.90 Å and 2 La at 2.64 to 3.06 Å. A 4-fold site of O is empty, 2.57 Å from the Ge and 3.33 Å from the N. Those two atoms are 1.90 Å apart.", "energy_eV": {"HSE06": 2140.852}, "of_which_Kumagai_Oba_correction_eV": 0.358}, {"method": "HSE06", "charge": 3, "stable_for_fermi_levels_eV": [1.56, 1.8], "net_spin_μB": 1, "structure": "One Ge lies 0.61 Å from a 7-fold site of La, with 3 O at 1.75 to 1.77 Å and 1 N at 1.91 Å. One N lies between the sites, with 1 O at 1.33 Å, 1 Ge at 1.91 Å and 2 La at 2.70 to 2.86 Å. A 4-fold site of O is empty, 2.54 Å from the Ge and 1.61 Å from the N. Those two atoms are 1.91 Å apart. Its largest moments, in μB, are 0.63 on N and 0.30 on O.", "energy_eV": {"HSE06": 2142.414}, "of_which_Kumagai_Oba_correction_eV": 0.12, "nearest_atoms": ["Ge -1.12 0.79 0.29", "N -0.02 -0.42 -0.70", "O -0.73 -1.25 -1.46", "O -0.95 2.52 0.07", "O -2.64 -0.09 0.32", "O -0.66 0.65 2.00", "La 3.19 0.84 -0.35", "La 1.23 -2.78 -0.29", "O 2.93 0.67 2.05", "O 1.16 -2.51 2.06", "La 1.18 -0.43 3.16", "La 1.22 -0.25 -3.27", "O 3.05 -1.45 -1.61", "O 1.55 1.98 -1.83", "O -3.15 1.98 -1.94", "La -2.83 -0.38 2.95", "O -0.82 0.77 -3.85", "La -0.83 3.01 2.98", "O -0.84 -3.77 0.33", "La -2.85 -2.65 -0.24", "La -4.83 0.84 -0.28", "La -2.85 4.14 -0.30"], "next_state_found": {"method": "HSE06", "higher_by_eV": {"HSE06": 0.35}, "net_spin_μB": 1, "structure": "One Ge lies 0.70 Å from a 7-fold site of La, with 3 O at 1.75 to 1.79 Å and 1 N at 1.93 Å. One N lies between the sites, with 1 O at 1.34 Å, 1 Ge at 1.93 Å and 2 La at 2.83 to 2.86 Å. A 4-fold site of O is empty, 3.05 Å from the Ge and 1.82 Å from the N. Those two atoms are 1.93 Å apart. Of the host's other atoms, these have drawn together: La–O from 3.67 to 2.78 Å. Its largest moments, in μB, are 0.66 on N and 0.28 on O."}}, {"method": "HSE06", "charge": 2, "stable_for_fermi_levels_eV": [1.8, 2.07], "net_spin_μB": 0, "structure": "One Ge lies 0.51 Å from a 7-fold site of La, with 3 O at 1.78 to 1.80 Å and 1 N at 1.86 Å. One N lies between the sites, with 1 O at 1.49 Å, 1 Ge at 1.86 Å and 2 La at 2.59 Å. A 4-fold site of O is empty, 2.41 Å from the Ge and 1.64 Å from the N. Those two atoms are 1.86 Å apart.", "energy_eV": {"HSE06": 2144.215}, "of_which_Kumagai_Oba_correction_eV": -0.056, "nearest_atoms": ["Ge -1.08 0.72 0.28", "N -0.01 -0.39 -0.75", "O -0.80 -1.39 -1.52", "O -2.67 -0.08 0.34", "O -0.98 2.50 0.15", "O -0.70 0.65 2.04", "La 1.10 -2.67 -0.20", "La 3.13 0.89 -0.28", "La 1.08 -0.22 -3.10", "O 2.87 0.71 2.11", "O 1.09 -2.48 2.17", "La 1.12 -0.37 3.22", "O 3.04 -1.41 -1.56", "O 1.54 2.13 -1.73", "O -3.22 2.05 -1.86", "La -2.86 -0.33 2.99", "O -0.89 0.86 -3.81", "La -0.88 3.00 2.99", "La -2.85 -2.60 -0.18", "O -0.90 -3.77 0.46", "La -2.90 -0.19 -3.16"], "next_state_found": {"method": "HSE06", "higher_by_eV": {"HSE06": 0.35}, "net_spin_μB": 0, "structure": "One Ge lies 0.56 Å from a 7-fold site of La, with 3 O at 1.77 to 1.82 Å and 1 N at 1.86 Å. One N lies between the sites, with 1 O at 1.50 Å, 1 Ge at 1.86 Å and 2 La at 2.60 to 2.70 Å. A 4-fold site of O is empty, 2.91 Å from the Ge and 1.84 Å from the N. Those two atoms are 1.86 Å apart. Of the host's other atoms, these have drawn together: O–La from 3.67 to 2.69 Å."}}, {"method": "HSE06", "charge": 1, "stable_for_fermi_levels_eV": null, "net_spin_μB": 1, "structure": "One Ge lies 0.68 Å from a 7-fold site of La, with 3 O at 1.77 to 1.81 Å and 1 N at 1.83 Å. One N lies 0.82 Å from a 4-fold site of O, with 1 Ge at 1.83 Å, 4 La at 2.61 to 3.26 Å and 7 O at 2.75 to 3.35 Å. Those two atoms are 1.83 Å apart. Its largest moments, in μB, are 0.83 on N and 0.11 on O.", "energy_eV": {"HSE06": 2146.807}, "of_which_Kumagai_Oba_correction_eV": -0.079}, {"method": "HSE06", "charge": 0, "stable_for_fermi_levels_eV": [2.07, 3.65], "net_spin_μB": 0, "structure": "One N lies 0.43 Å from a 4-fold site of O, with 1 Ge at 1.79 Å, 3 La at 2.49 to 2.65 Å and 5 O at 2.81 to 3.13 Å. One Ge lies 0.83 Å from a 7-fold site of La, with 1 N at 1.79 Å and 3 O at 1.80 to 1.85 Å. Those two atoms are 1.79 Å apart.", "energy_eV": {"HSE06": 2148.362}, "of_which_Kumagai_Oba_correction_eV": 0, "nearest_atoms": ["N 0.00 -0.89 0.12", "Ge 0.00 0.89 -0.12", "O -1.50 1.86 0.10", "O 1.50 1.86 0.10", "O 0.00 1.00 -1.97", "La 1.94 -2.33 0.70", "La -1.94 -2.33 0.70", "La 0.00 -1.35 -2.49", "O 1.93 -2.43 -1.74", "O -1.93 -2.43 -1.74", "O 2.34 -0.29 2.33", "O -2.34 -0.29 2.33", "O 0.00 -3.46 2.16", "La 2.02 2.13 -2.53", "La -2.02 2.13 -2.54", "La 0.00 -1.28 3.63", "O 0.00 3.64 2.28"], "next_state_found": {"method": "HSE06", "higher_by_eV": {"HSE06": 0.28}, "net_spin_μB": 0, "structure": "One Ge lies 0.93 Å from a 7-fold site of La, with 3 O at 1.80 Å and 1 N at 1.81 Å. One N lies 0.30 Å from a 4-fold site of O, with 1 Ge at 1.81 Å, 3 La at 2.36 Å and 3 O at 2.83 Å. Those two atoms are 1.81 Å apart."}}, {"method": "HSE06", "charge": -1, "stable_for_fermi_levels_eV": null, "net_spin_μB": 1, "structure": "One O lies between the sites, with 4 La at 2.31 to 2.57 Å and 3 O at 2.87 to 2.88 Å. One N lies 0.47 Å from a 4-fold site of O, with 1 Ge at 1.83 Å, 3 La at 2.47 to 2.54 Å and 4 O at 3.03 to 3.10 Å. One Ge lies on a 7-fold site of La, with 1 N at 1.83 Å and 2 O at 1.86 Å. A 4-fold site of O is empty, 1.08 Å from the O, 2.50 Å from the N and 2.26 Å from the Ge. Its largest moments, in μB, are 0.46 on Ge and 0.16 on N.", "energy_eV": {"HSE06": 2152.584}, "of_which_Kumagai_Oba_correction_eV": 0.176}, {"method": "HSE06", "charge": -2, "stable_for_fermi_levels_eV": [3.65, 4.58], "net_spin_μB": 0, "structure": "One Ge lies 0.63 Å from a 7-fold site of La, with 1 N at 1.85 Å and 2 O at 1.98 to 2.29 Å. One O lies between the sites, with 4 La at 2.31 to 2.59 Å and 3 O at 2.90 to 2.91 Å. One N lies 0.37 Å from a 4-fold site of O, with 1 Ge at 1.85 Å, 3 La at 2.45 to 2.52 Å and 3 O at 2.98 to 3.06 Å. A 4-fold site of O is empty, 2.77 Å from the Ge, 1.00 Å from the O and 2.63 Å from the N.", "energy_eV": {"HSE06": 2155.658}, "of_which_Kumagai_Oba_correction_eV": 0.433, "nearest_atoms": ["Ge -0.02 -0.39 1.83", "O -0.61 -0.14 -1.87", "N 1.18 0.69 0.91", "O -0.39 -2.07 0.87", "O 1.61 -1.46 3.04", "La -0.50 -2.43 -1.57", "La 1.43 0.92 -1.51", "La -2.61 1.02 -1.51", "La 3.36 -0.21 1.55", "La 1.32 3.12 1.55", "La -0.58 -0.09 -4.46", "O -2.83 -1.47 -3.17", "O 1.69 -1.44 -3.07", "O -0.56 2.45 -3.21", "O -2.64 1.05 0.81", "O 3.42 -0.17 -0.86", "O 1.41 3.17 -0.87", "O -0.54 2.55 3.17", "O -2.84 -1.55 3.15", "O 3.30 2.08 3.08", "La -0.59 -2.37 4.54", "La 1.40 1.05 4.58", "O -0.55 -0.08 5.24", "La 1.45 -3.56 1.56"], "next_state_found": {"method": "HSE06", "higher_by_eV": {"HSE06": 0.08}, "net_spin_μB": 0, "structure": "One Ge lies 0.82 Å from a 7-fold site of La, with 1 N at 1.95 Å and 2 O at 2.00 Å. One N lies on a 6-fold site of O, with 1 Ge at 1.95 Å, 5 La at 2.59 to 2.89 Å and 5 O at 2.96 to 3.20 Å. Those two atoms are 1.95 Å apart. Of the host's other atoms, these have drawn together: O–La from 3.67 to 2.63 Å."}}, {"method": "HSE06", "charge": -3, "stable_for_fermi_levels_eV": null, "net_spin_μB": 1, "structure": "One Ge lies 0.96 Å from a 7-fold site of La, with 1 N at 1.92 Å, 2 O at 2.05 to 2.65 Å and 1 La at 3.17 Å. One N lies on a 6-fold site of O, with 1 Ge at 1.92 Å, 5 La at 2.65 to 2.87 Å and 6 O at 3.01 to 3.33 Å. Those two atoms are 1.92 Å apart. Of the host's other atoms, these have drawn together: O–La from 3.67 to 2.58 Å. Its largest moments, in μB, are 0.42 on Ge.", "energy_eV": {"HSE06": 2160.422}, "of_which_Kumagai_Oba_correction_eV": 0.792}, {"method": "HSE06", "charge": -4, "stable_for_fermi_levels_eV": [4.58, 5.31], "net_spin_μB": 0, "structure": "One Ge lies between the sites, with 1 N at 2.01 Å, 2 O at 2.12 to 2.62 Å and 2 La at 3.10 to 3.15 Å. One N lies on a 6-fold site of O, with 1 Ge at 2.01 Å, 5 La at 2.58 to 2.84 Å and 5 O at 3.08 to 3.31 Å. A 7-fold site of La is empty, 1.07 Å from the Ge and 2.83 Å from the N. Those two atoms are 2.01 Å apart. Of the host's other atoms, these have drawn together: O–La from 3.67 to 2.57 Å.", "energy_eV": {"HSE06": 2164.82}, "of_which_Kumagai_Oba_correction_eV": 1.3, "nearest_atoms": ["Ge -0.11 0.01 -0.50", "N 1.11 -0.63 0.96", "O -1.01 -1.87 -0.90", "La 2.88 -1.64 2.53", "O 1.43 2.04 -1.08", "La 1.12 -2.83 -0.47", "O -3.16 1.88 -1.26", "La 3.00 0.48 -0.51", "La -0.99 -1.57 2.41", "La 0.96 1.78 2.45", "O -3.32 -0.66 1.15", "O 0.93 -2.82 3.19", "O 2.93 0.63 3.19", "O -1.02 3.32 1.14", "O 3.12 -1.79 -1.18", "O -1.01 0.70 3.14", "La -0.88 -1.59 -3.35", "O -1.04 0.69 -3.84", "La 1.04 1.70 -3.34", "La -2.97 1.80 2.50"], "next_state_found": {"method": "HSE06", "higher_by_eV": {"HSE06": 0.15}, "net_spin_μB": 0, "structure": "One N lies 0.51 Å from a 4-fold site of O, with 1 Ge at 1.90 Å and 4 La at 2.30 to 2.95 Å. One Ge lies 0.98 Å from a 7-fold site of La, with 1 N at 1.90 Å, 1 O at 2.19 Å and 1 La at 3.13 Å. Those two atoms are 1.90 Å apart. Of the host's other atoms, these have drawn together: La–O from 3.67 to 2.59 Å."}}], "search": {"charges_tried": [-6, -5, -4, -3, -2, -1, 0, 1, 2, 3, 4, 5, 6, 7, 8], "r2SCAN_relaxations_in_the_small_cell": 909, "r2SCAN_relaxations_in_the_main_cell": 124, "HSE06_relaxations": 50}, "host_crystal": {"lattice": "relaxed in r²SCAN", "primitive_cell_Å": ["3.9357 0.0000 0.0000", "-1.9679 3.4085 0.0000", "0.0000 0.0000 6.1240"], "atoms_Å": ["La 0.0000 2.2723 1.5072", "La 1.9679 1.1362 4.6168", "O 0.0000 0.0000 0.0000", "O 0.0000 2.2723 3.9570", "O 1.9679 1.1362 2.1670"], "static_permittivity_in_r2SCAN_xx_yy_zz": [25.8, 25.8, 26.6], "supercells": {"small": {"atoms": 70, "nearest_image_Å": 10.4}, "main": {"atoms": 120, "nearest_image_Å": 13.6, "matrix": [[2, 4, 0], [2, -2, 0], [-1, -2, -2]], "k_point": [0.397, -0.188, -0.208]}, "large": {"atoms": 240, "nearest_image_Å": 17}}}, "notes_on_the_results": {"notes_with_values_in_HSE06_unless_they_name_another_method": ["Ge_La–N_O(+8) has a charge correction of 2.7 eV, so its energy is less sure.", "Ge_La–N_O(+8) fits a point charge poorly, so its correction may be off by 0.4 eV, by a rough estimate.", "Ge_La–N_O(+6) moves, in r²SCAN, by +0.25 eV in the large cell, so its energy isn't converged with the size.", "Ge_La–N_O(+6) fits a point charge poorly, so its correction may be off by 0.2 eV, by a rough estimate.", "Ge_La–N_O(+5) fits a point charge poorly, so its correction may be off by 0.2 eV, by a rough estimate.", "Ge_La–N_O(-2) has more of the host's atoms off their sites than at 0, so its further carriers may be held by the rearranged host as much as by the defect.", "Ge_La–N_O(-4) has more electrons than such parts usually hold, near the conduction band, so some may be the host's own.", "Ge_La–N_O(-6) has a state in which atoms of the host have left their sites, which isn't counted, whether the host or a guest holds the further electrons. It would lie under the more positive charges for a Fermi level above 5.05 eV.", "Ge_La–N_O(-5) has a state in which atoms of the host have left their sites, which isn't counted, whether the host or a guest holds the further electrons. It would lie under the more positive charges for a Fermi level above 5.00 eV.", "Ge_La(-5) has a state in which atoms of the host have left their sites, which isn't counted, whether the host or a guest holds the further electrons. It would lie under the more positive charges for a Fermi level above 4.60 eV.", "Ge_La(-4) has a state in which atoms of the host have left their sites, which isn't counted, whether the host or a guest holds the further electrons. It would lie under the more positive charges for a Fermi level above 4.56 eV.", "N_O(+7) has more of the host's atoms off their sites than at -1, so its further carriers may be held by the rearranged host as much as by the defect.", "N_O(+7) moves, in r²SCAN, by +0.36 eV in the large cell, so its energy isn't converged with the size.", "N_O(+7) fits a point charge poorly, so its correction may be off by 0.3 eV, by a rough estimate.", "N_O(+5) has more of the host's atoms off their sites than at -1, so its further carriers may be held by the rearranged host as much as by the defect.", "N_O(+5) fits a point charge poorly, so its correction may be off by 0.2 eV, by a rough estimate.", "N_O(+4) fits a point charge poorly, so its correction may be off by 0.2 eV, by a rough estimate.", "N_O(+2) has more of the host's atoms off their sites than at -1, so its further carriers may be held by the rearranged host as much as by the defect.", "N_O(+1) has more of the host's atoms off their sites than at -1, so its further carriers may be held by the rearranged host as much as by the defect.", "As the cell gives it, N_O would also take the charge -2 and -3 within 0.5 eV of the conduction band. That isn't counted, as those electrons may be the host's own, and so may those of any level as near to that band.", "In HSE06 with r²SCAN's changes in the large cell added, N_O(+3) would be stable from 1.58 to 1.69 eV, so the skipping of that charge may come from the cell's size.", "In HSE06 the host traps a hole by itself, 0.28 eV from the band's edge, so a further one that a defect holds no more than 0.05 eV deeper isn't counted."]}, "run_times": ["search of many r²SCAN relaxations, four at a time, in the small cell, 18 runs (70 atoms): 1,154 to 2,750 s each on 16 vCPUs (AMD EPYC).", "r²SCAN relaxation, in the main cell, 130 runs: 55 to 529 s each on 8 vCPUs (AMD EPYC, Intel Xeon).", "HSE06 band edges, in the primitive cell (5 atoms): 10 s on 32 vCPUs (AMD EPYC).", "r²SCAN band edges, in the primitive cell, 2 runs (5 atoms): 4 to 11 s each on 32 vCPUs (AMD EPYC).", "HSE06 relaxation, in the main cell, 51 runs: 6 to 39 s each on one H100.", "r²SCAN relaxation, in the large cell, 10 runs: 5 to 12 s each on one H100.", "PBE0 relaxation, in the main cell, 10 runs: 6 to 11 s each on one H100.", "PBE0 band edges, in the primitive cell (5 atoms): 8 s on 32 vCPUs (AMD EPYC)."]}